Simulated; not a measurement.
{"formula": "Al2O3", "crystal": "Al2O3", "space_group": "R-3c", "property": "how much a point defect lowers the lattice thermal conductivity", "of": {"defect": "C on Al's site", "site": "12c (0, 0, 0.1482)", "charge": 1, "unpaired_electrons": 0, "guest's_distance_from_that_site_in_r²SCAN_Å": 0.85, "masses_amu": {"C": 12.0, "Al": 27.0}, "1e20_per_cm3_as_percent_of_the_atoms": 0.085}, "series": ["Defects on Al's site in Al2O3, at a charge of +1, as scatterers of heat", "C on Al's site in Al2O3, at each charge, as a scatterer of heat", "C on Al's site in different crystals, at a charge of +1, as a scatterer of heat"], "method": {"programs": "VASP 6.6.1 for the forces, phono3py 4.13 for three-phonon scattering and the Boltzmann equation, FourPhonon 1.3 for four-phonon scattering, and our own scripts for the sum over the three lowest branches, isotope scattering (by Tamura's formula), relaxations, force constants and T-matrix", "steps": ["The defect's spin and starting structure were taken from a separate search of ours in VASP, among several structures. By that search's energies in r²SCAN, set against HSE06's band edges, this is its stable charge for Fermi levels from 0 to 4.51 eV above the valence-band top, in a gap of 8.11 eV.", "It was relaxed in r²SCAN in supercells of 80 and 160 sites, and from r²SCAN's structure in HSE06 and in PBEsol in 80, each at that method's own lattice constants, in a uniform background charge. Its distances and stretching constants are given for the large supercell in r²SCAN, and for the small one in the other two.", "In each of those, force constants were calculated for the guest and its first neighbours, and for any far-moved or spin-bearing atoms and their neighbours, by moves of ±0.02 Å, with symmetry used for equivalent atoms. In r²SCAN's small supercell that was done for the nearest 20 atoms, out to about the second neighbours, and every method takes the outer ones' part from there. HSE06 and PBEsol take the change from the small supercell to the large one from r²SCAN. Further out, to about 8 Å, the change in the force constants comes from the defect's strain and the pure crystal's third-order constants.", "Each phonon's rate of scattering is the T-matrix's, which holds to all orders for one defect in an endless crystal (after Mingo and others, 2010). It's averaged over the defect's orientations, multiplied by the concentration, and added to the phonon's other rates. A rate that is given for a frequency is a weighted mean over the phonons within about 12% of it, each scaled to it as the fourth power (or within about 20% and as the square, for the pure crystal's). So near a sharp resonance it can be far from the rate at that very frequency. Mass and bonds interfere, so their separate parts don't add up to the whole. A resonance here is a frequency at which one scattering channel's phase shift rises through an odd multiple of π/2, where that channel scatters as strongly as it can. It may be sharp or very broad, and is counted only if the shift goes on by at least 0.1π before it falls back. The shifts are found with the crystal's spectrum smoothed over about 0.2% of its highest frequency, so a resonance that needs a sharper feature of that spectrum, such as a flat band's edge, isn't counted. In 200 tests on coarser grids of frequencies and wavevectors, 96% gave the same result within 3%. In the others the lowest resonance moved by up to 60%, or was found on only one grid.", "The pure crystal was relaxed in each method, at 0 K and with no thermal expansion. HSE06's was relaxed in r²SCAN with the hybrid's change in the forces and stress added, as found in a supercell of 80 atoms.", "Its harmonic force constants come from moving each atom by ±0.02 Å, in r²SCAN in a supercell of 160 atoms. HSE06's and PBEsol's are those, plus the method's own difference from r²SCAN in 80 atoms. Each supercell has one k-point, away from Γ, and a cutoff of 420 eV. The dipoles' long-range part has VASP's Born charges in PBEsol, and the electronic permittivity in r²SCAN from our DFT code. It's multiplied by 1.01 in HSE06 and 0.92 in PBEsol, as fitted to their distant force constants.", "Its third- and fourth-order constants were fitted to the forces in small, randomly shaken supercells, in r²SCAN and in PBEsol. HSE06 has no fit of its own. It takes r²SCAN's, with the third order multiplied by 0.99, the ratio of the two methods' cubic forces in one shaken supercell.", "The conductivity is the lattice's alone, with three-phonon, four-phonon and natural isotope scattering, and is a mean over directions unless one is named. Relaxation times were summed over a mesh of 2,535 wavevectors, except in the three lowest branches, which our own script summed over 6,000 distinct ones that crowd towards Γ. There the three- and four-phonon rates are interpolated, with the three-phonon ones near Γ calculated on meshes two and four times as fine. For longer waves than were calculated, both are taken to fall as the square of the frequency. What the full solution of the Boltzmann equation adds to the relaxation times' result was taken from a mesh of 441 wavevectors, and the tunnelling between branches was added."], "known_error": "This method missed our pass mark against measurements at 300 K. For 11 impurities that give few free carriers, r²SCAN's added thermal resistivity is typically off by a factor of 1.6, either way, where the mark was 1.5. The worst three are off by 2.5 to 3, and the conductivity itself typically by 22%. Of 21 pairs of their samples that differ clearly, 15 are in the right order. A twelfth impurity gave no result. No oxide is in that check. It's much worse for dopants that give free carriers. For five in Si, 3C-SiC and GaN, the measured added resistivity is typically four times r²SCAN's, and can be far more, probably because the carriers' own scattering is left out. So these values aren't those of a crystal with that many free carriers. The change in the force constants is cut off beyond the nearest atoms, in every method alike. Against r²SCAN's own forces for a frozen sound wave, on ten dopants, that put the bonds' part of the scattering off by about 10% in the middle of the acoustic band, and by a typical factor of 1.5 (2.7 at worst) at the lowest frequencies tested, either way. Against published calculations of 12 defects, r²SCAN's added resistivity is within 40% for nine. For three shallow dopants it's about two to four times smaller than theirs, which we haven't explained."}, "results": {"r²SCAN": {"mean_conductivity_at_300_K_without_free_carriers_W_per_m_K": {"pure": 38.8, "1e17 per cm³": 38.8, "1e18 per cm³": 38.7, "1e19 per cm³": 37.4, "1e20 per cm³": 29.8, "1e21 per cm³": 15.6}, "defects_per_cm3_that_lower_it_by": {"a tenth": 3.1e+19, "half": 5.2e+20}, "with_1e20_defects_per_cm3": {"fall_at_300_K_percent": 23, "added_thermal_resistivity_at_300_K_m_K_per_kW": 7.9, "conductivity_at_300_K_with_part_of_the_scattering_W_per_m_K": {"the change of mass alone": 37.9, "the change of the bonds alone": 29.1}, "other_conductivities_W_per_m_K": {"across c, at 300 K": {"pure": 38.9, "with_defects": 30.0}, "along c, at 300 K": {"pure": 38.7, "with_defects": 29.2}, "at 200 K": {"pure": 76.0, "with_defects": 50.2}, "at 400 K": {"pure": 26.5, "with_defects": 21.9}, "at 600 K": {"pure": 16.7, "with_defects": 14.9}, "with boundaries that limit free paths to 20 nm, at 300 K": {"pure": 13.3, "with_defects": 10.5}, "with boundaries that limit free paths to 100 nm, at 300 K": {"pure": 22.5, "with_defects": 16.5}, "with boundaries that limit free paths to 1000 nm, at 300 K": {"pure": 32.2, "with_defects": 23.7}}, "below_which_half_of_the_heat_is_carried_by_relaxation_times_at_300_K": {"frequency_THz": {"pure": 5.1}, "free_path_nm": {"pure": 53}}, "mean_scattering_rates_of_phonons_at_300_K_per_ns": {"2 THz": {"by_the_defects": 1.5, "by_their_mass_alone": 0.021, "by_their_bonds_alone": 1.5, "in_the_pure_crystal": 33}, "3 THz": {"by_the_defects": 7.5, "by_their_mass_alone": 0.11, "by_their_bonds_alone": 7.7, "in_the_pure_crystal": 75}, "4 THz": {"by_the_defects": 24, "by_their_mass_alone": 0.35, "by_their_bonds_alone": 27, "in_the_pure_crystal": 130}, "6 THz": {"by_the_defects": 170, "by_their_mass_alone": 2.1, "by_their_bonds_alone": 210, "in_the_pure_crystal": 260}, "8 THz": {"by_the_defects": 200, "by_their_mass_alone": 9.9, "by_their_bonds_alone": 200, "in_the_pure_crystal": 360}, "12 THz": {"by_the_defects": 210, "by_their_mass_alone": 17, "by_their_bonds_alone": 210, "in_the_pure_crystal": 350}}}, "lowest_resonance": {"frequency_THz": 7.7}, "the_guest's_neighbours": [{"to": "3 O", "distance_Å": 1.3, "stretching_constant_eV_per_Å2": 29.7}, {"to": "3 O", "distance_Å": 2.76, "stretching_constant_eV_per_Å2": -1.0}], "Al's_neighbours_in_the_pure_crystal": [{"to": "3 O", "distance_Å": 1.85, "stretching_constant_eV_per_Å2": 6.7}, {"to": "3 O", "distance_Å": 1.97, "stretching_constant_eV_per_Å2": 1.5}], "principal_stiffnesses_against_moving_that_atom_alone_eV_per_Å2": {"C": [22.2, 67.9, 67.9], "Al in the pure crystal": [20.3, 23.0, 23.0]}}, "HSE06": {"mean_conductivity_at_300_K_without_free_carriers_W_per_m_K": {"pure": 36.7, "1e17 per cm³": 36.7, "1e18 per cm³": 36.5, "1e19 per cm³": 35.4, "1e20 per cm³": 28.4, "1e21 per cm³": 15.0}, "defects_per_cm3_that_lower_it_by": {"a tenth": 3.3e+19, "half": 5.4e+20}, "with_1e20_defects_per_cm3": {"fall_at_300_K_percent": 23, "added_thermal_resistivity_at_300_K_m_K_per_kW": 8.0, "conductivity_at_300_K_with_part_of_the_scattering_W_per_m_K": {"the change of mass alone": 35.9, "the change of the bonds alone": 27.8}, "other_conductivities_W_per_m_K": {"across c, at 300 K": {"pure": 36.7, "with_defects": 28.6}, "along c, at 300 K": {"pure": 36.6, "with_defects": 27.9}, "at 200 K": {"pure": 71.3, "with_defects": 47.7}, "at 400 K": {"pure": 25.2, "with_defects": 20.9}, "at 600 K": {"pure": 15.9, "with_defects": 14.2}, "with boundaries that limit free paths to 20 nm, at 300 K": {"pure": 12.9, "with_defects": 10.2}, "with boundaries that limit free paths to 100 nm, at 300 K": {"pure": 21.5, "with_defects": 16.0}, "with boundaries that limit free paths to 1000 nm, at 300 K": {"pure": 30.5, "with_defects": 22.7}}, "below_which_half_of_the_heat_is_carried_by_relaxation_times_at_300_K": {"frequency_THz": {"pure": 5.1}, "free_path_nm": {"pure": 51}}, "mean_scattering_rates_of_phonons_at_300_K_per_ns": {"2 THz": {"by_the_defects": 1.7, "by_their_mass_alone": 0.022, "by_their_bonds_alone": 1.7, "in_the_pure_crystal": 35}, "3 THz": {"by_the_defects": 8.2, "by_their_mass_alone": 0.11, "by_their_bonds_alone": 8.4, "in_the_pure_crystal": 80}, "4 THz": {"by_the_defects": 26, "by_their_mass_alone": 0.37, "by_their_bonds_alone": 29, "in_the_pure_crystal": 140}, "6 THz": {"by_the_defects": 180, "by_their_mass_alone": 2.2, "by_their_bonds_alone": 210, "in_the_pure_crystal": 280}, "8 THz": {"by_the_defects": 200, "by_their_mass_alone": 11, "by_their_bonds_alone": 200, "in_the_pure_crystal": 380}, "12 THz": {"by_the_defects": 220, "by_their_mass_alone": 18, "by_their_bonds_alone": 220, "in_the_pure_crystal": 380}}}, "lowest_resonance": {"frequency_THz": 7.6}, "the_guest's_neighbours": [{"to": "3 O", "distance_Å": 1.29, "stretching_constant_eV_per_Å2": 32.0}, {"to": "3 O", "distance_Å": 2.76, "stretching_constant_eV_per_Å2": -1.0}], "Al's_neighbours_in_the_pure_crystal": [{"to": "3 O", "distance_Å": 1.85, "stretching_constant_eV_per_Å2": 6.4}, {"to": "3 O", "distance_Å": 1.97, "stretching_constant_eV_per_Å2": 1.4}], "principal_stiffnesses_against_moving_that_atom_alone_eV_per_Å2": {"C": [24.0, 72.4, 72.4], "Al in the pure crystal": [19.9, 22.7, 22.7]}}, "PBEsol": {"mean_conductivity_at_300_K_without_free_carriers_W_per_m_K": {"pure": 35.9, "1e17 per cm³": 35.9, "1e18 per cm³": 35.8, "1e19 per cm³": 34.7, "1e20 per cm³": 27.7, "1e21 per cm³": 14.6}, "defects_per_cm3_that_lower_it_by": {"a tenth": 3.3e+19, "half": 5.3e+20}, "with_1e20_defects_per_cm3": {"fall_at_300_K_percent": 23, "added_thermal_resistivity_at_300_K_m_K_per_kW": 8.3, "conductivity_at_300_K_with_part_of_the_scattering_W_per_m_K": {"the change of mass alone": 35.1, "the change of the bonds alone": 27.1}, "other_conductivities_W_per_m_K": {"across c, at 300 K": {"pure": 36.1, "with_defects": 28.1}, "along c, at 300 K": {"pure": 35.5, "with_defects": 26.9}, "at 200 K": {"pure": 69.5, "with_defects": 46.3}, "at 400 K": {"pure": 24.7, "with_defects": 20.5}, "at 600 K": {"pure": 15.6, "with_defects": 13.9}, "with boundaries that limit free paths to 20 nm, at 300 K": {"pure": 12.7, "with_defects": 10.1}, "with boundaries that limit free paths to 100 nm, at 300 K": {"pure": 21.2, "with_defects": 15.7}, "with boundaries that limit free paths to 1000 nm, at 300 K": {"pure": 29.9, "with_defects": 22.2}}, "below_which_half_of_the_heat_is_carried_by_relaxation_times_at_300_K": {"frequency_THz": {"pure": 5.0}, "free_path_nm": {"pure": 49}}, "mean_scattering_rates_of_phonons_at_300_K_per_ns": {"2 THz": {"by_the_defects": 1.7, "by_their_mass_alone": 0.024, "by_their_bonds_alone": 1.7, "in_the_pure_crystal": 36}, "3 THz": {"by_the_defects": 8.6, "by_their_mass_alone": 0.12, "by_their_bonds_alone": 8.9, "in_the_pure_crystal": 81}, "4 THz": {"by_the_defects": 28, "by_their_mass_alone": 0.4, "by_their_bonds_alone": 31, "in_the_pure_crystal": 140}, "6 THz": {"by_the_defects": 180, "by_their_mass_alone": 2.5, "by_their_bonds_alone": 220, "in_the_pure_crystal": 280}, "8 THz": {"by_the_defects": 190, "by_their_mass_alone": 12, "by_their_bonds_alone": 190, "in_the_pure_crystal": 360}, "12 THz": {"by_the_defects": 220, "by_their_mass_alone": 20, "by_their_bonds_alone": 220, "in_the_pure_crystal": 380}}}, "lowest_resonance": {"frequency_THz": 7.1}, "the_guest's_neighbours": [{"to": "3 O", "distance_Å": 1.31, "stretching_constant_eV_per_Å2": 29.6}, {"to": "3 O", "distance_Å": 2.76, "stretching_constant_eV_per_Å2": -0.9}], "Al's_neighbours_in_the_pure_crystal": [{"to": "3 O", "distance_Å": 1.86, "stretching_constant_eV_per_Å2": 6.4}, {"to": "3 O", "distance_Å": 1.97, "stretching_constant_eV_per_Å2": 1.6}], "principal_stiffnesses_against_moving_that_atom_alone_eV_per_Å2": {"C": [19.7, 66.3, 66.3], "Al in the pure crystal": [19.0, 21.7, 21.7]}}}, "agreement": "At 300 K, 1e20 of these defects per cm³ lower the mean conductivity by 23% in r²SCAN, 23% in HSE06 and 23% in PBEsol. So the methods agree closely on the added resistivity, whose largest value is 1.05 times the smallest. Beside that of the Al that it replaces, the guest's mean stiffness is 139% higher in r²SCAN, 159% higher in HSE06 and 144% higher in PBEsol. In every method the change of the bonds alone scatters more than that of mass. The lowest resonance is at 7.7 THz in r²SCAN, 7.6 THz in HSE06 and 7.1 THz in PBEsol.", "structure": {"host": {"cell_in_Å": {"r²SCAN": {"a": 4.754, "c": 12.98}, "HSE06": {"a": 4.751, "c": 12.973}, "PBEsol": {"a": 4.773, "c": 13.008}}, "sites_in_r²SCAN": [["Al", "12c", 0.0, 0.0, 0.1482], ["O", "18e", 0.3063, 0.0, 0.25]], "starting_structure": "a measured one from the Crystallography Open Database"}, "the_guest's_place_in_r²SCAN_as_fractions_of_the_cell": [0.0, 0.0, 0.083], "nearby_atoms_in_r²SCAN_in_Å_from_the_guest_with_x_along_a_and_y_in_the_plane_of_a_and_b": [["C", 0.0, 0.0, 0.0], ["O", 0.66, 1.12, -0.03], ["O", -1.3, 0.01, -0.03], ["O", 0.65, -1.13, -0.03], ["O", -0.9, -1.39, -2.17], ["O", -0.76, 1.48, -2.17], ["O", 1.66, -0.08, -2.17], ["O", 1.55, 0.01, 2.28], ["O", -0.78, 1.33, 2.28], ["O", -0.76, -1.34, 2.28], ["Al", -2.38, -1.45, -0.89], ["Al", -0.07, 2.79, -0.89], ["Al", 2.45, -1.34, -0.89], ["Al", 0.0, 0.0, -3.06], ["Al", -2.32, 1.42, 1.44], ["O", -1.65, 2.6, 0.0], ["O", 3.08, 0.13, 0.0], ["Al", -0.07, -2.72, 1.44], ["O", -1.43, -2.73, 0.0], ["Al", 2.39, 1.3, 1.44], ["Al", -2.42, 1.44, -1.38], ["Al", -0.04, -2.81, -1.38], ["Al", 2.46, 1.37, -1.38]]}, "notes": {"on all the methods": ["These values are for this defect alone, spread at random, with no clusters or precipitates. The higher concentrations may be far more than the crystal can dissolve.", "A charged defect comes with free carriers or with other defects that balance its charge, and their own scattering is left out, as is any heat that carriers conduct. For a shallow dopant, the free carriers can scatter more than the dopant does.", "The charge's pull on the ions is included only within the supercell. In 16 tests in r²SCAN, carrying it on to 11 Å by Coulomb's law typically raised the added resistivity by about 10% (from −4 to +21%), so it's probably a little low here, unless other charges screen that pull. The rates at the lowest frequencies typically rose by half, and at most nearly threefold, while some others fell. In 56 more tests it moved the lowest resonance by over 10% in about a tenth, and at most by a factor of two.", "In r²SCAN the guest has moved 0.8 Å off the site of the Al that it replaces, so it isn't a plain substitution.", "Spin–orbit coupling is left out.", "In r²SCAN, the added resistivity at 1e20 per cm³ changes by 0.27% without the finest mesh of wavevectors, by relaxation times, and by 2.1% if the second neighbours' own force constants come from the strain alone.", "One of the pure crystal's shear moduli can be found from its long waves in two ways, which elasticity requires to agree. As speeds of sound, they differ by 7% in r²SCAN, probably from errors in the supercell's most distant force constants. ", "The pure crystal's own force constants and scattering rates were calculated once beforehand, in 304 core-hours, which the runs below leave out.", "VASP prints its BRMIX warning once in a charged cell's first, rough run, since that starts from neutral atoms' density. That one is harmless."]}, "run_times": ["r²SCAN relaxation in VASP, 2 runs (80 to 160 atoms): 378 to 598 s each on 16 vCPUs (AMD EPYC).", "r²SCAN force constants in VASP, 4 runs (80 to 160 atoms): 1,441 to 2,514 s each on 16 vCPUs (AMD EPYC, Intel Xeon).", "the change in the force constants, and the supercell's stability, 4 runs: 2 s each on 4 vCPUs (AMD EPYC).", "the T-matrix, and the Boltzmann equation in phono3py, 3 runs: 186 to 284 s each on 16 vCPUs (AMD EPYC, Intel Xeon).", "the scattering's phase shifts, for any resonances, 3 runs: 63 to 66 s each on 16 vCPUs (AMD EPYC).", "HSE06 relaxation in VASP (80 atoms): 863 s on 16 vCPUs (Intel Xeon).", "HSE06 force constants in VASP, 2 runs (80 atoms): 2,536 to 3,698 s each on 16 vCPUs (AMD EPYC).", "PBEsol relaxation in VASP (80 atoms): 84 s on 16 vCPUs (Intel Xeon).", "PBEsol force constants in VASP (80 atoms): 742 s on 16 vCPUs (AMD EPYC)."]}